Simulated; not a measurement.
{"material": "amorphous SiO₂/largely crystalline HfO₂ with an oxide layer of 75% Sc and 25% Ge", "family": "dipole layers between amorphous silica and largely crystalline hafnia", "design": {"dopant": "Ge", "codopant": "Sc", "share": 75}, "added_cations_1e14_per_cm2": {"Ge": 1.81, "Sc": 5.44}, "method": "Learned potentials made this structure. NEP89 quenched the two films, and PET-MAD relaxed them, and then, with every mass set to 25 u, melted the middle of the stack at 5000 K, held it at 3200 K for 4.5 ps, cooled it to 1400 K in 9 ps and then to 100 K, and relaxed it. r²SCAN at 500 eV (PAW, Γ point, dipole correction) then relaxed it for up to 12 steps, towards 0.12 eV/Å. Atoms tagged 0 stayed where the potentials put them, and those tagged 2 moved as one body. The undoped stacks' and crystalline oxides' values were calculated beforehand in the DFT code, with the same PAW files. A threshold shift is the vacuum step of a blank, which is the same stack with a layer of HfO₂, less this stack's.", "check_against_measurements": "This method missed its check: for six elements, differences between mean shifts were 0.32 V off, where 0.25 was allowed and predicting no change gives 0.44. That supports a large change's direction, and not its size. The other quantities are unchecked. No measured shift was compared for Ge. Measured with Sc alone, in other stacks: −0.05 V for a whole film of its oxide, with fixed charge taken out (Adachi et al., ECS Transactions 11(4), 157, 2007).", "limits": "There is no silicon channel, gate metal or fixed charge, and the layer was put at the interface by hand. The potentials have no explicit long-range electrostatics. PET-MAD's energies favour large dipoles more than r²SCAN's do, so it probably exaggerates differences between layers. The slab's free faces can set its gap. The melt's height is fixed by an assumed volume for each oxide, which the added thickness mostly repeats.", "note": "This is one small glass. Its step scatters from glass to glass by 0.6 to 1.2 V, depending on the layer, so only the mean of many is a prediction. A state's shares are as the DFT code divides it among the atoms, and another division would give other shares.", "zero_of_the_shifts": "The blank only adds HfO₂ to HfO₂, which should shift nothing, yet its vacuum step lies 0.26 ± 0.05 V from that of the stack with no layer, for an unknown cause. So the zero of these shifts is unsure by about that much, and those from the blank were mostly more negative than the measured ones. This layer's mean shift is negative from the blank and positive from the stack with no layer, so the calculation doesn't show which way it moves a threshold.", "threshold_shift_of_all_cells_V": {"mean": -0.05, "standard_error": 0.074, "cells": 128, "mean_from_the_stack_with_no_layer": 0.215}, "r2SCAN": {"vacuum_step_hafnia_less_silica_eV": -2.316, "slab_gap_eV": 3.204, "highest_filled_state_shares": {"O": 0.95, "Si": 0.03, "Hf": 0.0, "Ge": 0.0, "Sc": 0.01}, "lowest_empty_state_shares": {"O": 0.49, "Si": 0.01, "Hf": 0.09, "Ge": 0.21, "Sc": 0.2}, "threshold_shift_V": 0.888, "largest_force_left_eV_per_angstrom": 0.08, "dopants": {"Ge": {"effective_coordination_number": 3.91, "oxygen_bond_angstrom": 1.757, "share_of_its_oxygens_on_Si": 0.29, "share_of_its_oxygens_on_Hf": 0.57}, "Sc": {"effective_coordination_number": 4.81, "oxygen_bond_angstrom": 2.061, "share_of_its_oxygens_on_Si": 0.36, "share_of_its_oxygens_on_Hf": 0.71}}, "Si_O_Si_bridges": 41, "oxygens_on_one_Si": 14, "O_O_bonds": 0}, "structure_from_the_learned_potentials": {"cell_angstrom": [10.5, 10.5, 29.0], "elements": "O Si Si Si O O O Si O O O Si Si O Si O Si Si Si O Si O O Si O O O Si Si O O O O O Si O O Si O O Si O O O O Si O O Si O O O O Si O Si O O O Si Si O O Si O O O O O O O O O O O O O O O Hf O O O Hf O O O Hf O O Hf O Hf O O O O Hf O O O Hf O O Hf O O Hf Hf Hf O O O Hf O Hf O O O O O Hf Hf Hf Hf O O O Hf Hf O O Hf O O O Hf Hf Hf O Hf O O O O O O Ge O O O Sc Sc Sc O O Ge O Sc O Sc Sc O O O", "tags": "001111000001101110010001101001100011101001111100110101001111100011011110122121111112121212212111211222211221211221212212121221111222122211212221111111111111111111111", "positions_angstrom": [[3.377, 3.662, 5.949], [4.443, 4.417, 6.933], [7.319, 6.776, 9.032], [4.964, 2.202, 11.689], [7.566, 7.108, 13.073], [3.146, 4.439, 18.235], [4.053, 10.207, 8.398], [3.452, 9.07, 7.395], [10.32, 10.194, 5.762], [0.429, 7.787, 7.046], [9.6, 4.135, 7.26], [3.658, 8.89, 12.251], [4.879, 10.188, 9.804], [0.727, 4.237, 5.305], [7.294, 3.25, 13.21], [4.753, 1.08, 10.562], [9.834, 9.673, 15.504], [1.226, 7.245, 8.394], [0.24, 4.218, 8.379], [3.09, 6.498, 15.254], [5.361, 7.169, 6.877], [0.87, 9.965, 8.217], [9.397, 2.346, 5.272], [8.022, 8.657, 13.237], [0.852, 1.332, 9.972], [4.699, 8.564, 6.49], [0.72, 2.81, 12.231], [9.644, 3.925, 5.673], [10.428, 0.563, 8.892], [2.055, 5.818, 12.286], [9.106, 0.01, 9.653], [4.219, 6.012, 6.81], [7.773, 5.666, 7.905], [6.551, 6.678, 5.885], [9.413, 2.197, 15.158], [5.075, 3.54, 10.78], [10.342, 3.695, 9.836], [0.819, 9.331, 6.717], [3.752, 2.234, 12.729], [2.749, 7.837, 8.232], [1.814, 3.294, 6.152], [8.272, 8.08, 9.295], [9.454, 8.944, 14.043], [2.088, 8.806, 12.438], [6.437, 2.13, 12.418], [3.637, 6.066, 12.011], [6.019, 4.172, 6.54], [0.948, 5.666, 8.49], [7.964, 9.463, 10.099], [6.483, 9.927, 9.662], [9.992, 1.498, 7.639], [9.631, 6.401, 11.8], [1.41, 1.772, 5.741], [3.85, 4.2, 9.994], [2.364, 9.515, 6.266], [7.235, 5.285, 6.395], [4.302, 7.411, 12.595], [2.445, 3.503, 10.511], [0.78, 7.768, 9.844], [0.93, 2.789, 10.663], [8.1, 6.03, 11.902], [4.112, 3.984, 8.457], [5.928, 7.349, 8.405], [10.37, 1.303, 6.058], [7.219, 6.139, 10.519], [6.93, 9.125, 14.455], [1.483, 3.366, 7.75], [8.017, 9.343, 11.769], [4.157, 9.093, 10.729], [9.076, 0.633, 15.524], [3.861, 5.774, 10.424], [8.346, 4.826, 5.279], [0.286, 3.828, 17.685], [3.324, 5.205, 21.911], [10.322, 10.454, 21.908], [5.105, 3.75, 19.719], [6.822, 7.733, 21.721], [5.164, 6.478, 20.043], [4.48, 9.244, 15.946], [10.188, 7.716, 19.655], [1.629, 6.708, 20.093], [10.218, 1.046, 18.104], [4.501, 9.97, 13.187], [10.324, 3.731, 23.296], [1.124, 9.025, 19.122], [8.572, 2.438, 23.668], [8.489, 1.3, 20.027], [1.573, 1.068, 22.19], [6.371, 3.78, 14.486], [5.072, 7.69, 23.676], [3.324, 3.73, 23.293], [4.961, 1.288, 19.929], [5.075, 1.067, 22.19], [8.476, 6.607, 20.167], [1.635, 1.228, 19.987], [8.55, 3.074, 16.287], [3.322, 2.479, 21.707], [6.463, 2.754, 16.279], [2.808, 3.902, 14.909], [1.577, 4.878, 23.727], [3.323, 10.452, 21.905], [8.573, 6.323, 22.208], [1.572, 2.437, 23.661], [8.786, 3.779, 19.477], [3.202, 2.74, 19.578], [8.573, 10.134, 23.724], [10.324, 5.207, 21.915], [6.871, 7.863, 19.638], [10.322, 8.987, 23.303], [7.383, 7.552, 16.334], [8.969, 8.887, 16.651], [5.073, 2.436, 23.662], [10.316, 2.483, 21.709], [8.924, 4.807, 17.602], [5.074, 4.877, 23.726], [1.501, 0.058, 17.925], [10.314, 7.734, 21.722], [8.57, 7.691, 23.683], [10.228, 6.312, 18.204], [6.822, 2.481, 21.708], [8.646, 9.057, 19.502], [8.572, 1.07, 22.193], [6.962, 2.738, 19.61], [5.075, 6.319, 22.204], [6.824, 3.73, 23.296], [6.696, 9.198, 17.805], [0.835, 9.847, 16.093], [6.757, 1.416, 17.978], [5.165, 10.408, 18.456], [3.323, 8.986, 23.3], [6.825, 5.206, 21.913], [1.574, 10.133, 23.721], [10.364, 2.47, 19.586], [5.072, 10.132, 23.722], [1.57, 7.691, 23.674], [8.575, 4.879, 23.728], [5.116, 5.252, 18.391], [4.492, 5.004, 14.855], [6.823, 8.985, 23.302], [2.7, 1.817, 17.697], [1.573, 6.32, 22.204], [6.824, 10.452, 21.908], [3.321, 7.73, 21.719], [6.907, 4.073, 17.946], [7.761, 4.537, 12.405], [8.479, 6.01, 16.053], [3.847, 7.081, 17.872], [5.392, 10.059, 14.646], [4.919, 3.973, 16.56], [1.456, 3.756, 20.032], [5.183, 9.076, 19.896], [2.364, 3.594, 12.934], [1.431, 5.258, 18.759], [1.84, 3.15, 16.425], [8.595, 2.484, 13.798], [0.474, 2.47, 15.209], [4.054, 7.557, 16.187], [3.348, 9.74, 18.236], [3.261, 8.14, 19.626], [5.726, 1.054, 15.439], [8.442, 0.01, 18.184], [0.84, 7.361, 11.696], [4.306, 4.876, 12.894], [6.838, 6.611, 18.031], [5.59, 6.709, 15.68]]}, "structure_after_r2SCAN": {"cell_angstrom": [10.5, 10.5, 29.0], "elements": "O Si Si Si O O O Si O O O Si Si O Si O Si Si Si O Si O O Si O O O Si Si O O O O O Si O O Si O O Si O O O O Si O O Si O O O O Si O Si O O O Si Si O O Si O O O O O O O O O O O O O O O Hf O O O Hf O O O Hf O O Hf O Hf O O O O Hf O O O Hf O O Hf O O Hf Hf Hf O O O Hf O Hf O O O O O Hf Hf Hf Hf O O O Hf Hf O O Hf O O O Hf Hf Hf O Hf O O O O O O Ge O O O Sc Sc Sc O O Ge O Sc O Sc Sc O O O", "tags": "001111000001101110010001101001100011101001111100110101001111100011011110122121111112121212212111211222211221211221212212121221111222122211212221111111111111111111111", "positions_angstrom": [[3.377, 3.662, 5.949], [4.443, 4.417, 6.933], [7.298, 6.748, 9.037], [4.911, 2.16, 11.686], [7.398, 6.979, 13.03], [2.924, 4.026, 18.221], [4.053, 10.207, 8.398], [3.452, 9.07, 7.395], [10.32, 10.194, 5.762], [0.429, 7.787, 7.046], [9.6, 4.135, 7.26], [3.549, 8.836, 12.219], [4.86, 10.161, 9.811], [0.727, 4.237, 5.305], [7.225, 3.135, 13.224], [4.67, 1.049, 10.562], [9.673, 9.41, 15.498], [1.226, 7.245, 8.394], [0.24, 4.218, 8.379], [2.952, 6.319, 15.218], [5.361, 7.169, 6.877], [0.87, 9.965, 8.217], [9.397, 2.346, 5.272], [7.891, 8.509, 13.214], [0.842, 1.317, 9.98], [4.699, 8.564, 6.49], [0.649, 2.78, 12.214], [9.644, 3.925, 5.673], [10.428, 0.563, 8.892], [1.932, 5.776, 12.277], [9.103, -0.017, 9.661], [4.219, 6.012, 6.81], [7.773, 5.666, 7.905], [6.551, 6.678, 5.885], [9.292, 1.956, 15.165], [5.032, 3.511, 10.8], [10.322, 3.689, 9.828], [0.819, 9.331, 6.717], [3.72, 2.196, 12.75], [2.749, 7.837, 8.232], [1.814, 3.294, 6.152], [8.249, 8.041, 9.34], [9.325, 8.674, 14.047], [1.974, 8.776, 12.345], [6.386, 2.032, 12.396], [3.512, 6.022, 12.024], [6.019, 4.172, 6.54], [0.948, 5.666, 8.49], [7.951, 9.442, 10.11], [6.47, 9.932, 9.695], [9.992, 1.498, 7.639], [9.515, 6.324, 11.797], [1.41, 1.772, 5.741], [3.817, 4.176, 9.994], [2.364, 9.515, 6.266], [7.235, 5.285, 6.395], [4.169, 7.365, 12.609], [2.416, 3.468, 10.518], [0.733, 7.756, 9.834], [0.895, 2.775, 10.65], [7.99, 5.919, 11.884], [4.112, 3.984, 8.457], [5.928, 7.349, 8.405], [10.37, 1.303, 6.058], [7.149, 6.041, 10.488], [6.799, 8.977, 14.424], [1.483, 3.366, 7.75], [7.978, 9.254, 11.779], [4.163, 9.053, 10.744], [8.959, 0.383, 15.432], [3.788, 5.739, 10.448], [8.346, 4.826, 5.279], [0.103, 3.416, 17.76], [3.084, 4.766, 21.924], [10.083, 10.015, 21.921], [4.881, 3.356, 19.732], [6.583, 7.293, 21.733], [4.873, 6.102, 20.068], [4.388, 9.044, 16.01], [9.978, 7.311, 19.674], [1.41, 6.301, 20.12], [9.997, 0.646, 18.122], [4.304, 9.896, 13.243], [10.084, 3.292, 23.309], [0.859, 8.621, 19.103], [8.332, 1.998, 23.681], [8.252, 0.884, 20.042], [1.333, 0.628, 22.203], [6.276, 3.598, 14.514], [4.833, 7.25, 23.689], [3.084, 3.29, 23.306], [4.722, 0.875, 19.942], [4.835, 0.627, 22.203], [8.235, 6.173, 20.159], [1.412, 0.8, 19.99], [8.389, 2.76, 16.326], [3.082, 2.039, 21.72], [6.307, 2.508, 16.283], [2.67, 3.728, 14.943], [1.337, 4.438, 23.74], [3.083, 10.012, 21.918], [8.334, 5.884, 22.22], [1.333, 1.998, 23.674], [8.584, 3.359, 19.518], [3.008, 2.322, 19.595], [8.334, 9.695, 23.737], [10.084, 4.768, 21.928], [6.655, 7.489, 19.657], [10.083, 8.547, 23.316], [7.216, 7.247, 16.368], [8.766, 8.645, 16.634], [4.834, 1.997, 23.675], [10.076, 2.043, 21.722], [8.75, 4.432, 17.67], [4.834, 4.437, 23.739], [1.297, -0.332, 17.958], [10.075, 7.294, 21.734], [8.331, 7.252, 23.695], [10.05, 5.914, 18.233], [6.582, 2.041, 21.721], [8.424, 8.637, 19.518], [8.333, 0.631, 22.206], [6.742, 2.352, 19.626], [4.836, 5.879, 22.217], [6.585, 3.29, 23.308], [6.507, 8.863, 17.843], [0.668, 9.528, 16.107], [6.52, 1.089, 17.983], [4.927, 10.025, 18.434], [3.084, 8.546, 23.312], [6.586, 4.766, 21.925], [1.335, 9.693, 23.734], [10.163, 2.068, 19.592], [4.832, 9.693, 23.735], [1.331, 7.251, 23.687], [8.335, 4.439, 23.741], [4.91, 4.879, 18.408], [4.368, 4.812, 14.853], [6.584, 8.545, 23.315], [2.555, 1.409, 17.721], [1.334, 5.88, 22.217], [6.584, 10.013, 21.921], [3.081, 7.291, 21.732], [6.721, 3.747, 18.019], [7.671, 4.433, 12.424], [8.274, 5.678, 16.152], [3.705, 6.718, 17.836], [5.26, 9.863, 14.652], [4.779, 3.758, 16.558], [1.267, 3.332, 20.082], [4.972, 8.697, 19.893], [2.283, 3.524, 12.936], [1.226, 4.837, 18.808], [1.77, 2.846, 16.459], [8.531, 2.376, 13.81], [0.348, 2.235, 15.276], [3.915, 7.339, 16.188], [3.119, 9.295, 18.267], [3.109, 7.693, 19.638], [5.58, 0.866, 15.425], [8.212, -0.353, 18.236], [0.709, 7.32, 11.68], [4.166, 4.817, 12.908], [6.546, 6.296, 18.027], [5.452, 6.539, 15.601]]}, "run_times": ["melt and quench of 2 cells with the learned potential PET-MAD, 64 runs (165 atoms): 1,991 to 5,880 s each on 4 vCPUs (AMD EPYC, Intel Xeon).", "r²SCAN relaxation, 128 runs (165 atoms): 129 to 1,307 s each on 16 vCPUs (AMD EPYC, Intel Xeon).", "HSE06 single point, 4 runs (165 atoms): 437 to 1,139 s each on 16 vCPUs (AMD EPYC, Intel Xeon)."]}